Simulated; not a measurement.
{"formula": "Zn2V3O8", "space_group": "C2/m", "property": "vacancy", "of": {"defect": "V vacancy", "site": ["V", "2a", 0, 0, 0], "charge": 0}, "method": {"name": "r²SCAN+U (U = 1 eV on V) supercell, relaxed in a fixed cell", "program": "dft", "known_error": ""}, "notes": ["It is in an antiferromagnetic supercell of 104 atoms that repeats every 10.4 Å.", "With a U, the energy of elemental V has a shift that is fitted to measured formation enthalpies.", "In the compound the chemical potential of V is at most its element's, and wherever it is lower, the vacancy costs less by as much.", "Only the neutral defect was calculated, though in a crystal with a gap a charged one may cost less.", "An element's sites are numbered in the order in which the structure lists them.", "The remaining notes are on the crystal's structure and ground state.", "r²SCAN+U can choose the wrong magnetic order, or give one to a crystal that really has none.", "A U can give moments to a compound with one d electron that really has none, as it does the metal SrVO₃, and VO₂, whose ions really pair."], "caution": "Some of these results are doubtful; see the notes after them.", "values": {"formation_energy_with_its_atom_put_in_its_element_eV": 4.89, "element_as": "V's fitted energy", "change_of_net_moment_muB": 1.0}, "structure": {"cell": {"a": 9.859, "b": 5.848, "c": 4.905, "beta": 102.15}, "sites": [["Zn", "4i", 0.2892, 0, 0.9081], ["V", "2a", 0, 0, 0], ["V", "4h", 0, 0.2655, 0.5], ["O", "4i", 0.0997, 0, 0.356], ["O", "4i", 0.3948, 0, 0.6152], ["O", "8j", 0.1189, 0.2281, 0.8552]], "relaxed_in": "r²SCAN+U (U = 1 eV on V)", "starting_structure": "a calculated one from the Alexandria database"}, "ground_state": {"method": "r²SCAN+U", "program": "dft", "energy_above_hull_meV_per_atom": 46, "magnetic_order": "antiferromagnetic"}, "notes_on_the_results": {"notes": ["Those differ slightly, which adds to the error of any difference between the runs, and can by itself fail a check.", "Of the sites that DFT relaxed, the cheapest is V1.", "Relaxing moves the nearest atoms: 6 O by up to 0.24 Å outwards.", "The crystal's gap in r²SCAN+U is 1.09 eV, and the vacancy leaves no level deep in it, and no free electrons or holes. Its empty levels lie down to about 0.1 eV under the conduction band.", "If V's charge in the crystal is +4, as was assumed, its vacancy leaves four holes. A U can hold them on single atoms, so relaxations were started with them on chosen atoms, and with none chosen. In the lowest, they go mainly to 2 V at 2.9 Å and 2 V at 4.9 Å from the empty site. The moment within those atoms' spheres is 0.0 μB, against 0.8 in the crystal. Of the three starts, one ended in that state. The start on 4 V at 2.9 Å ended with them on 4 V at 2.9 Å, at about the same energy, and with a net moment of 5.0 μB in the cell against the lowest's 1.0. The start on 3 V at 2.9 Å and 1 V at 4.9 Å ended with them on 3 V at 2.9 Å and 1 V at 4.9 Å, 0.05 eV higher, and with a net moment of 3.0 μB in the cell against the lowest's 1.0. No start put a lone hole on a single anion. Other placements may be lower.", "A learned potential (PET-OMat) gave DFT its first guesses. It also pushed the atoms around this vacancy to look for other minima, and the lowest that it reached in that way led DFT to the form that counts. Such a search can miss a still lower one. Five further starting structures for DFT, on one of the sites, had a new bond or two between the vacancy's anions, or one anion moved into the empty site. Those gave no clearly lower form. Also relaxed: V2, 0.03 eV higher (its largest move is V's 0.36 Å); V1 from its first guess, 0.25 eV higher (its largest move is V's 0.24 Å); V1 from a starting structure with an anion in the empty site, 2.67 eV higher (its largest move is O's 0.61 Å and its shortest new contact is O–O at 1.46 Å); V1 from a starting structure with an anion in the empty site, 2.70 eV higher; V1 from a starting structure with bonded anions, 2.74 eV higher; V1 from a starting structure with bonded anions, 5.27 eV higher.", "The remaining notes are on the crystal's structure and ground state.", "Another structure of this formula, one from the Materials Project in space group P31c, lies 18 meV per atom below the crystal."]}, "run_times": {"this_property": ["The learned potential PET-OMat, relaxations of a supercell with a vacancy (103 atoms, 2 defect positions): 2.8 min on 16 vCPUs (AMD EPYC).", "r²SCAN+U relaxation in a fixed cell, 26 runs (8 k-points, spin-polarised): from 91 s (103 atoms, 9 steps) to 16 min (103 atoms, 28 steps) on 16 vCPUs (AMD EPYC), summing to 3.3 h.", "r²SCAN+U single point, 6 runs (spin-polarised): from 9 s (26 atoms, 32 k-points) to 2.9 min (103 atoms, 18 k-points) on 16 vCPUs (AMD EPYC), summing to 11 min.", "r²SCAN+U relaxation in a fixed cell, 2 runs (103 atoms, 8 k-points, spin-polarised, 11 steps): 32 to 33 min each on 16 vCPUs (AMD EPYC).", "Together these used 74 vCPU-hours.", "Its runs, timed or not, include those on the perfect crystal, but not any shared ones behind its element's energy."]}}